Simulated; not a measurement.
{"formula": "La5Bi4Te", "space_group": "Immm", "property": "Bader charges", "method": {"name": "r²SCAN+rVV10, with Bader's analysis of the density", "program": "our DFT code", "known_error": "In our tests on over 100 crystals, our DFT code's and VASP's mean charges of an element differed by 0.01 e in the median, and by about 0.3 e at most, in perchlorates, where our DFT code's match a calculation with all the electrons."}, "notes": ["A Bader charge is not an oxidation state: in a salt it's usually smaller, and in an alloy it also counts how the atoms share the space.", "Our own script averages the atoms' charges, and gives any maximum of the density on a bond between two like atoms of a non-metal or metalloid to those atoms.", "Electrons between the atoms, as in an electride, count as an atom's unless the density has a maximum there.", "The values leave out spin–orbit coupling."], "structure": {"cell": {"a": 4.669, "b": 6.59, "c": 23.285}, "sites": [["La", "2a", 0, 0, 0], ["La", "4i", 0, 0, 0.2002], ["La", "4i", 0, 0, 0.3986], ["Bi", "4j", 0.5, 0, 0.0992], ["Bi", "4j", 0.5, 0, 0.3006], ["Te", "2d", 0.5, 0, 0.5]], "relaxed_in": "r²SCAN+rVV10", "starting_structure": "a calculated one from the Alexandria database"}, "values": {"mean_charges_e": {"La": 1.55, "Bi": -1.59, "Te": -1.38}, "mean_basin_volumes_Å3": {"La": 25.1, "Bi": 47.0, "Te": 44.6}}, "ground_state": {"method": "r²SCAN+rVV10", "program": "our DFT code", "energy_above_hull_meV_per_atom": 3, "magnetic_order": "none"}, "run_times": {"this_property": ["Our DFT code, r²SCAN+rVV10 single point with Bader charges (10 atoms, 288 k-points): 18 s on 16 vCPUs (AMD EPYC)."]}}